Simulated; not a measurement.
{"reaction": "[SiO(OH)₃]⁻ + C₂H₄O₃ ⇌ [Si(C₂H₂O₃)(OH)₃]⁻ + H₂O", "what": "Exchange of hydroxide, oxide or water for C₂H₄O₃, to give Si(IV) with 1 × glycolate, at a net charge of −1", "ligand": {"name": "glycolate", "as_a_neutral_molecule": "C₂H₄O₃", "SMILES_without_its_movable_protons,_and_with_its_donors_numbered": "[O-:1]CC([O-:2])=[O:3]"}, "about": "An equilibrium in water at 25 °C and infinite dilution, of the sort that decides what wet etches, cleans and polishes dissolve and keep in solution. A complex here has one central atom, and is given in its lowest form found, with whatever number of bound waters that has. Ions and ligands are crossed to fill series, so many of these species would really precipitate, polymerise or react further, or form too slowly to be seen, and none of that is considered.", "series": ["Exchange of hydroxide, oxide or water for C₂H₄O₃, to give M(IV) with 1 × glycolate, at a net charge of −1", "Exchange of hydroxide, oxide or water for L, with a charge of 0, to give Si(IV) with 1 × L, at a net charge of −1", "Exchange of hydroxide, oxide or water for C₂H₄O₃, to give Si(IV) with n × glycolate, at a net charge of −1", "Exchange of hydroxide, oxide or water for C₂H₄O₃, to give Si(IV) with 1 × glycolate, at a net charge of q"], "method": {"solvent": "There are two models of the water, both inside a continuum. The fuller one gives each solute 12 explicit outer waters, beyond any that are bound to its centre. The other has no outer waters. The continuum has no hydrogen bonds, and hydrates small or highly charged ions too weakly, so without outer waters a reaction that neutralises charge is often too favourable by many powers of ten.", "structures": "The learned potential OrbMol-v2, with a cheap continuum and corrections from DFT, searched the number of bound waters, the donors, the protons' places, the shape and the conformation. The lowest forms were then relaxed in B3LYP-D4 by PySCF, in C-PCM water with SMD's radii, with def2-SVP on H to F, def2-TZVP on heavier atoms (less the main groups' f functions), and diffuse functions on N, chalcogens and halogens. They were ranked by their free energy in ωB97M-V, the main method, less 8 kJ/mol for each bound water, which is our estimate of its gain from outer waters. The lowest was given outer waters, as were any close second and any likely form with one or two more bound waters, which may last only among outer ones. The lowest of those was then taken, by that method and the potential's vibrations, or by DFT's own where those were in doubt. It's used in every method. The model with no outer waters uses the form from which that cluster was begun, which needn't be its own lowest. Except under its clusters, a species is described below as it is with no outer waters.", "outer_waters": "The learned potential searched about 250 arrangements of the outer waters on that form, and B3LYP-D4 relaxed the whole of the likeliest cluster in which the solute keeps its protons and ligands. Its vibrations are from one-sided differences of DFT's forces, less the potential's estimate of their anharmonic error. A solute X has the chemical potential of X(H₂O)₁₂, less that of (H₂O)₁₂ at a twelfth of the liquid's concentration. One minimum so stands for the liquid's many arrangements. Bound waters may come off as it relaxes, which leaves more than 12 outer ones, and those further ones are subtracted at water's own chemical potential. The solute's conformation isn't searched again among the waters, so it may keep an inner hydrogen bond that they would really open. A free ligand, or an ion with only water's ligands, usually has the mean of two or three independent searches. Any CCSD(T) value with outer waters is ωB97M-V's, plus what CCSD(T) changes in the reaction without them, in which each proton is for this counted as H₃O⁺ less H₂O. There is none if a species has another form among the waters.", "free_energies": "All methods share the terms for nuclear motion: a rigid rotor with B3LYP-D4's unscaled harmonic vibrations, from differences of its forces, with Grimme's free-rotor entropy for modes under about 100 cm⁻¹. Small imaginary wavenumbers, which waters' nearly free turns often give, count as real. The terms include the spin's multiplicity and the symmetry number, which for a complex and its clusters is that of its donors on the nearest ideal polyhedron, halved if it's chiral and its ligand isn't. A linear complex has the whole molecule's, if that is larger. Other forms, conformers and orbital degeneracy aren't counted. Solutes are at 1 mol/L, and water is the pure liquid.", "energies": "Final energies are single points by PySCF, in the def2-TZVPD basis with density fitting, in SMD's continuum of water at 25 °C, with SMD18's radii for Br and I and at least 2 Å for each metal. Elements past Kr have def2's scalar-relativistic core potentials, and there is no other relativity, no spin–orbit coupling and no counterpoise correction. The second continuum is C-PCM, with 1.2 times the van der Waals radii (1.32 Å for H, and at least 2.4 Å for metals) and no surface tensions. The values in a vacuum are on the same structures. There most ions with two or more negative charges don't bind their last electrons, which only the basis holds in. CCSD(T) is a composite estimate of its basis limit in a vacuum, with ωB97M-V's solvation energy added: Hartree–Fock in quadruple zeta, MP2's correlation extrapolated from triple and quadruple zeta (both by PySCF), and Psi4's DLPNO-CCSD(T) less its local MP2 in triple zeta, with its normal cut-offs, but for a tight one on pairs and looser ones on triples. The bases are jun-cc-pV(n+d)Z for H, B to F and Al to Cl, cc-pwCVnZ for the d block, and aug-cc-pwCVnZ less its highest diffuse shell for the heavier p block, with core potentials from Cu on. The d block's outer cores and the heavier p block's d shells are correlated, and other cores are frozen. On 14 small reactions of ours, the local approximation was 0.014 eV (0.6% of their mean size) from canonical CCSD(T) on average, and at most 0.04 eV (3%), and bound every complex a little too weakly.", "water": "With outer waters, a water molecule's chemical potential is the step from (H₂O)₁₂ to (H₂O)₁₃, by the means of about 16 searches of each. Without them, it's that of one molecule in the continuum, at 55.34 mol/L.", "properties": "Charges, spins and Wiberg's bond orders are of ωB97M-V's orbitals in SMD, in intrinsic atomic orbitals that are built on the free atoms' Hartree–Fock orbitals. The frontier levels are that calculation's too, where the lowest empty one is often a diffuse state, and the dipole is about the centre of mass.", "tests": "Of 464 species that were searched again with twice the starts, 13 came out over 14 kJ/mol lower with outer waters, which is 2.5 powers of ten in a constant, and 13 as much higher. The largest fall was 25 kJ/mol. Of 925 searches of outer waters on ions that had several, 1 ended over 25 kJ/mol above their middle one, or the lower of two. Such a stray is left out, but wouldn't be noticed in a complex with a ligand, which nearly always has only one. In 189 reactions with no outer waters, ωB97M-V/def2-QZVPPD was 2.9 kJ/mol from the main method on average (4.2% of their free energies' mean size). In 189 reactions with no outer waters, ωB97M-V by Psi4 was 0.9 kJ/mol from the main method on average (1.3% of their free energies' mean size).", "runs": "The runs below include those on rival forms, whose warnings needn't apply to the forms that are used."}, "results": [{"model": "with 12 outer waters", "equation": "[SiO(OH)₃]⁻ + C₂H₄O₃ ⇌ [Si(C₂H₂O₃)(OH)₃]⁻ + H₂O", "known_error": "We found too few measured constants of this sort to check it. As a rough guide, this is the check of our binding constants. Against 553 binding constants that were measured, or follow from measured constants, ωB97M-V's values with 12 outer waters were 2.5 powers of ten off on average (50% of their mean size), with a mean error of +1.8.", "scatter": "Independent searches of one solute's outer waters scatter by about 6 kJ/mol, which here is a standard deviation of about 1.4 in the value.", "log₁₀ K of exchange": {"ωB97M-V": 4.7, "PBE0-D3(BJ)": 2.8, "r²SCAN-D4": 2.8, "CCSD(T)": 4.7}, "agreement": "The 4 methods agree in sign, and span 1.9, or 40% of ωB97M-V's value. They share the structures and the model of the water, whose errors aren't in that spread."}, {"model": "with no outer waters", "equation": "[SiO(OH)₃]⁻ + C₂H₄O₃ ⇌ [Si(C₂H₂O₃)(OH)₃]⁻ + H₂O", "known_error": "We found too few measured constants of this sort to check it. As a rough guide, this is the check of our binding constants. Against 553 binding constants that were measured, or follow from measured constants, ωB97M-V's values with no outer waters were 9.3 powers of ten off on average (185% of their mean size), with a mean error of +9.3.", "log₁₀ K of exchange": {"ωB97M-V": 9.8, "PBE0-D3(BJ)": 9.6, "r²SCAN-D4": 9.7, "LC-ωPBE-D3(BJ)": 10.3, "CCSD(T)": 9.8}, "agreement": "The 5 methods agree in sign, and span 0.7, or 7% of ωB97M-V's value. They share the structures and the model of the water, whose errors aren't in that spread.", "in_another_continuum": {"ωB97M-V in C-PCM": 12.1}}], "free_energy's_parts_kJ_per_mol": {"ωB97M-V energy in a vacuum": -166.6, "ωB97M-V SMD solvation": 88.0, "B3LYP-D4 nuclear motion, with spin and symmetry": 22.7, "total with no outer waters": -55.9, "ωB97M-V change to the model with outer waters": 29.0, "total with 12 outer waters": -26.8}, "species": [{"species": "[SiO(OH)₃]⁻", "spin": "singlet", "coordination_number": 4, "shape": "tetrahedral", "bonds_to_the_centre": [{"donor": "O", "B3LYP-D4_lengths_Å": [1.571], "ωB97M-V_bond_orders": [1.11]}, {"donor": "OH", "B3LYP-D4_lengths_Å": [1.67, 1.67, 1.68], "ωB97M-V_bond_orders": [0.67, 0.67, 0.66]}], "ωB97M-V_charges_e": {"Si": 1.86, "OH, on average": -0.54, "O": -1.24}, "most_positive_proton": {"on": "O", "ωB97M-V_charge_e": 0.41, "B3LYP-D4_bond_length_Å": 0.968}, "ωB97M-V_levels_eV": {"highest filled": -9.656, "lowest empty": 0.748}, "ωB97M-V_dipole_D": 3.57, "ωB97M-V_SMD_solvation_energy_kJ_per_mol": -329.1, "CCSD_T1_diagnostic": 0.0133, "B3LYP-D4_zero_point_energy_kJ_per_mol": 117.5, "symmetry_number": 3, "searched": {"relaxations by the learned potential": 264, "constitutions ranked by DFT": 7, "forms that DFT began to relax": 6}, "other_forms": [{"form": "[Si(OH)₅]⁻", "spin": "singlet", "shape": "trigonal bipyramidal", "donors": {"OH": 5}, "free_energy_above_it_with_no_outer_waters_kJ_per_mol": {"ωB97M-V": 16.2, "PBE0-D3(BJ)": 18.6, "r²SCAN-D4": 14.7, "LC-ωPBE-D3(BJ)": 17.8}}], "forms_compared_with_outer_waters": {"about": "Each is from its own search, and as DFT left it. Their free energies are by ωB97M-V and the learned potential's vibrations, and are unsure by about 10 kJ/mol. ", "forms": [{"form": "[SiO(OH)₃]⁻", "spin": "singlet", "shape": "tetrahedral", "donors": {"OH": 3, "O": 1}, "free_energy_kJ_per_mol": 0}, {"form": "[Si(OH)₅]⁻", "spin": "singlet", "shape": "trigonal bipyramidal", "donors": {"OH": 5}, "free_energy_kJ_per_mol": 39}]}, "its_clusters_with_outer_waters": [{"hydrogen_bonds_given_to_the_outer_waters": 3, "hydrogen_bonds_taken_from_them": 6, "ωB97M-V_charge_on_them_e": -0.25, "B3LYP-D4_bonds_to_the_centre_Å": {"O": [1.594], "OH": [1.651, 1.658, 1.659]}, "ωB97M-V_chemical_potential_less_that_with_no_outer_waters_kJ_per_mol": -25.1}, {"hydrogen_bonds_given_to_the_outer_waters": 3, "hydrogen_bonds_taken_from_them": 6, "ωB97M-V_charge_on_them_e": -0.25, "B3LYP-D4_bonds_to_the_centre_Å": {"O": [1.597], "OH": [1.651, 1.655, 1.659]}, "ωB97M-V_chemical_potential_less_that_with_no_outer_waters_kJ_per_mol": -25.3}]}, {"species": "C₂H₄O₃", "spin": "singlet", "the_ligands'_movable_protons_are_on": {"alcohol O": 1, "carboxyl O": 1}, "most_positive_proton": {"on": "O", "ωB97M-V_charge_e": 0.424, "B3LYP-D4_bond_length_Å": 0.982}, "ωB97M-V_most_negative_donor's_charge_e": -0.62, "ωB97M-V_levels_eV": {"highest filled": -10.455, "lowest empty": 0.948}, "ωB97M-V_dipole_D": 5.84, "ωB97M-V_SMD_solvation_energy_kJ_per_mol": -55.4, "CCSD_T1_diagnostic": 0.0144, "B3LYP-D4_zero_point_energy_kJ_per_mol": 174.5, "symmetry_number": 1, "searched": {"relaxations by the learned potential": 132, "constitutions ranked by DFT": 1, "forms that DFT began to relax": 4}, "its_clusters_with_outer_waters": [{"hydrogen_bonds_given_to_the_outer_waters": 2, "hydrogen_bonds_taken_from_them": 3, "ωB97M-V_charge_on_them_e": 0.04, "ωB97M-V_chemical_potential_less_that_with_no_outer_waters_kJ_per_mol": 9.9}, {"hydrogen_bonds_given_to_the_outer_waters": 2, "hydrogen_bonds_taken_from_them": 3, "ωB97M-V_charge_on_them_e": 0.03, "ωB97M-V_chemical_potential_less_that_with_no_outer_waters_kJ_per_mol": 11.9}, {"hydrogen_bonds_given_to_the_outer_waters": 2, "hydrogen_bonds_taken_from_them": 4, "ωB97M-V_charge_on_them_e": 0.0, "ωB97M-V_chemical_potential_less_that_with_no_outer_waters_kJ_per_mol": 14.1}]}, {"species": "[Si(C₂H₂O₃)(OH)₃]⁻", "spin": "singlet", "coordination_number": 5, "shape": "trigonal bipyramidal", "opposite_each_other": ["OH and carboxyl O of C₂H₂O₃"], "bonds_to_the_centre": [{"donor": "alcohol O of C₂H₂O₃", "B3LYP-D4_lengths_Å": [1.686], "ωB97M-V_bond_orders": [0.66]}, {"donor": "carboxyl O of C₂H₂O₃", "B3LYP-D4_lengths_Å": [1.993], "ωB97M-V_bond_orders": [0.36]}, {"donor": "OH", "B3LYP-D4_lengths_Å": [1.669, 1.674, 1.7], "ωB97M-V_bond_orders": [0.7, 0.7, 0.63]}], "ωB97M-V_charges_e": {"Si": 1.87, "C₂H₂O₃": -1.26, "OH, on average": -0.54}, "most_positive_proton": {"on": "O", "ωB97M-V_charge_e": 0.405, "B3LYP-D4_bond_length_Å": 0.967}, "ωB97M-V_levels_eV": {"highest filled": -9.943, "lowest empty": 0.818}, "ωB97M-V_dipole_D": 2.82, "ωB97M-V_SMD_solvation_energy_kJ_per_mol": -265.8, "CCSD_T1_diagnostic": 0.014, "B3LYP-D4_zero_point_energy_kJ_per_mol": 234.9, "symmetry_number": 1, "searched": {"relaxations by the learned potential": 176, "constitutions ranked by DFT": 19, "forms that DFT began to relax": 9}, "B3LYP-D4_harmonic_wavenumbers_cm⁻¹": "82 101 158 181 213 266 327 362 374 404 419 433 481 573 585 660 723 736 797 833 910 919 927 953 1022 1138 1237 1338 1394 1438 1679 3036 3088 3815 3828 3839", "B3LYP-D4_atoms_Å": "Si 0.000 0.000 0.000; O 0.270 -1.489 -0.743; C 0.934 -1.575 -1.983; C 1.391 -0.185 -2.397; O 1.037 0.715 -1.545; O 2.025 0.027 -3.437; H 0.265 -1.979 -2.764; H 1.812 -2.239 -1.913; O 1.156 0.713 0.971; O -1.278 0.930 -0.550; O -0.815 -0.651 1.342; H 1.843 1.184 0.479; H -1.096 1.411 -1.369; H -1.582 -1.194 1.116", "its_clusters_with_outer_waters": [{"hydrogen_bonds_given_to_the_outer_waters": 3, "hydrogen_bonds_taken_from_them": 6, "ωB97M-V_charge_on_them_e": -0.19, "B3LYP-D4_bonds_to_the_centre_Å": {"alcohol O of C₂H₂O₃": [1.702], "carboxyl O of C₂H₂O₃": [1.915], "OH": [1.667, 1.677, 1.7]}, "ωB97M-V_chemical_potential_less_that_with_no_outer_waters_kJ_per_mol": 6.7}], "the_first_cluster's_B3LYP-D4_atoms_Å": "Si 0.000 0.000 0.000; O 1.005 -1.348 -0.259; C 1.976 -1.319 -1.286; C 1.907 0.041 -1.954; O 0.975 0.772 -1.456; O 2.666 0.402 -2.864; H 1.781 -2.104 -2.036; H 2.987 -1.478 -0.876; O 0.508 1.304 0.925; O -1.378 0.169 -0.922; O -0.799 -0.723 1.315; H 1.265 1.846 0.583; H -1.309 0.553 -1.832; H -1.487 -1.381 1.097; O 2.387 3.249 -2.607; H 1.417 3.413 -2.645; H 2.485 2.298 -2.832; O -0.609 -3.701 -0.240; H -0.016 -2.920 -0.232; H -1.434 -3.378 0.176; O -1.098 3.531 0.111; H -2.037 3.304 0.186; H -0.623 2.749 0.464; O -0.391 3.673 -2.538; H -0.697 4.523 -2.888; H -0.656 3.669 -1.582; O -2.966 -2.559 0.954; H -3.176 -2.341 1.894; H -3.453 -1.895 0.420; O -3.947 -0.345 -0.559; H -2.974 -0.122 -0.617; H -4.298 0.234 0.135; O 2.585 2.870 0.130; H 2.554 3.734 0.566; H 2.540 3.065 -0.839; O -1.552 1.285 -3.386; H -2.533 1.320 -3.325; H -1.228 2.190 -3.177; O -0.278 2.224 3.410; H -0.960 2.886 3.220; H -0.006 1.886 2.522; O -1.002 -0.466 3.950; H -0.899 0.503 4.040; H -0.834 -0.593 2.977; O -3.378 -1.826 3.613; H -4.143 -1.237 3.700; H -2.593 -1.259 3.817; O -4.315 1.013 -2.998; H -4.292 0.542 -2.132; H -4.808 1.829 -2.823"}], "run_times": ["a search by a learned potential (OrbMol-v2, with a cheap continuum), with single points by B3LYP-D4 in C-PCM water in PySCF, 3 runs (3 to 11 atoms): 18 to 80 s each on 8 vCPUs (AMD EPYC).", "relaxation of the likeliest forms by B3LYP-D4 in C-PCM water, in PySCF, 3 runs (3 to 11 atoms): 17 to 200 s each on 4 vCPUs (AMD EPYC).", "a search by a learned potential (OrbMol-v2, with a cheap continuum), with single points and forces by B3LYP-D4 in C-PCM water in PySCF, 2 runs (14 to 20 atoms): 115 to 419 s each on 8 vCPUs (AMD EPYC).", "vibrations by B3LYP-D4 in C-PCM water, in PySCF, 4 runs (3 to 11 atoms): 5 to 208 s each on 4 vCPUs (AMD EPYC).", "def2-TZVPD single points in PySCF, in four functionals in SMD water, and in ωB97M-V also in C-PCM and a vacuum, 12 runs (3 to 14 atoms): 11 to 348 s each on 4 vCPUs (AMD EPYC, Intel Xeon).", "a search for forms with more bound waters by a learned potential (OrbMol-v2, with a cheap continuum), with single points by B3LYP-D4 in C-PCM water in PySCF, 2 runs (14 to 17 atoms): 29 to 55 s each on 8 vCPUs (AMD EPYC).", "a search of outer waters by a learned potential (OrbMol-v2, with a cheap continuum), 8 runs (44 to 50 atoms): 476 to 1,015 s each on 32 vCPUs (AMD EPYC, Intel Xeon).", "relaxation with outer waters by B3LYP-D4 in C-PCM water, in PySCF, 8 runs (44 to 50 atoms): 409 to 781 s each on 16 vCPUs (AMD EPYC, Intel Xeon).", "def2-TZVPD single points in PySCF, in three functionals in SMD water, 8 runs (44 to 50 atoms): 509 to 932 s each on 16 vCPUs (AMD EPYC, Intel Xeon).", "vibrations with outer waters by B3LYP-D4 in C-PCM water, in PySCF, 7 runs (44 to 50 atoms): 1,393 to 2,309 s each on 32 vCPUs (AMD EPYC, Intel Xeon).", "relaxation of the likeliest forms by B3LYP-D4 in C-PCM water, in PySCF (14 atoms): 278 s on 8 vCPUs (AMD EPYC).", "vibrations by B3LYP-D4 in C-PCM water, in PySCF (14 atoms): 169 s on 16 vCPUs (AMD EPYC)."]}